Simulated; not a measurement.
{"formula": "KLiMgBr4", "space_group": "P2_1/m", "property": "electric field gradients and quadrupole couplings", "method": {"name": "r²SCAN+rVV10", "program": "dft", "known_error": "In our tests on 74 crystals, 83 quadrupole couplings of various elements lay typically 10% from the measured ones, and within 25% four times in five, though small ones can be far off."}, "notes": ["The gradients are for atoms at rest. Vzz is the tensor's principal value of largest size. A coupling is the size of eQVzz/h, for the isotope's tabulated quadrupole moment Q (Stone, IAEA, INDC(NDS)-0833, 2021). A site's number counts its element's sites in the structure's order.", "The remaining notes are on the crystal's structure and ground state.", "The gap of a halide in r²SCAN+rVV10 is typically 25 to 35% too narrow, by our tests."], "caution": "Some of these results are doubtful; see the notes after them.", "structure": {"cell": {"a": 6.566, "b": 7.486, "c": 8.577, "beta": 102.19}, "sites": [["K", "2e", 0.2121, 0.25, 0.0697], ["Li", "2e", 0.2995, 0.25, 0.6593], ["Mg", "2e", 0.7958, 0.25, 0.6587], ["Br", "2e", 0.4895, 0.25, 0.4328], ["Br", "2e", 0.6164, 0.25, 0.8923], ["Br", "4f", 0.0585, 0.0037, 0.7258]], "relaxed_in": "r²SCAN+rVV10", "starting_structure": "a calculated one from the Alexandria database"}, "values": {"sites": {"K": {"Vzz_1e21_V_per_m2": -1.01, "asymmetry": 0.17, "isotope": "39K", "quadrupole_coupling_size_MHz": 1.48, "highest_NQR_line_MHz": 0.743}, "Li": {"Vzz_1e21_V_per_m2": -0.06, "asymmetry": 0.25, "isotope": "7Li", "quadrupole_coupling_size_MHz": 0.058, "highest_NQR_line_MHz": 0.029}, "Mg": {"Vzz_1e21_V_per_m2": -1.28, "asymmetry": 0.31, "isotope": "25Mg", "quadrupole_coupling_size_MHz": 6.17, "highest_NQR_line_MHz": 1.82}, "Br1": {"Vzz_1e21_V_per_m2": 13.4, "asymmetry": 0.71, "Vzz_axis": "towards a neighbouring Mg", "isotope": "79Br", "quadrupole_coupling_size_MHz": 100, "highest_NQR_line_MHz": 54.0}, "Br2": {"Vzz_1e21_V_per_m2": 9.09, "asymmetry": 0.53, "Vzz_axis": "towards a neighbouring Mg", "isotope": "79Br", "quadrupole_coupling_size_MHz": 67.9, "highest_NQR_line_MHz": 35.5}, "Br3": {"Vzz_1e21_V_per_m2": 8.17, "asymmetry": 0.94, "Vzz_axis": "towards a neighbouring Mg", "isotope": "79Br", "quadrupole_coupling_size_MHz": 61.0, "highest_NQR_line_MHz": 34.7}}}, "ground_state": {"method": "r²SCAN+rVV10", "program": "dft", "energy_above_hull_meV_per_atom": 78, "magnetic_order": "none"}, "notes_on_the_results": {"notes": ["By Löwdin's projections, Br1's p orbital along the axis of Vzz holds 1.85 electrons, and the two across it 1.94 each on average; Br2's p orbital along the axis of Vzz holds 1.87 electrons, and the two across it 1.94 each on average; Br3's p orbital along the axis of Vzz holds 1.86 electrons, and the two across it 1.93 each on average. These counts move charge from anions to cations, so they compare only between sites with like neighbours, and to about 0.03 electron. In our tests an imbalance of under 0.2 electron followed the gradient poorly.", "Where the asymmetry is near 1, Vzz's sign and axis say little."]}, "run_times": {"this_property": ["r²SCAN+rVV10 single point with electric field gradients (14 atoms, 90 k-points): 9 s on 16 vCPUs (Intel Xeon).", "r²SCAN+rVV10 single point (14 atoms, 90 k-points): 14 s on 16 vCPUs (Intel Xeon).", "Together these used 6.1 vCPU-minutes."]}}